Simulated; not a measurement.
{"formula": "Hf3MnFe2", "space_group": "P4/mmm", "property": "orbital make-up of the electronic states", "method": {"name": "r²SCAN, with Löwdin's projections of the states", "program": "our DFT code", "known_error": "In our tests on 61 crystals, our DFT code and VASP agreed within 0.05 eV on a centre and 1 point on a share nine times in ten, but another choice of orbitals often changes a share by 10 to 60% of itself, and typically moves a centre by 0.1 eV, or by 0.3 for an early metal's d and 0.7 for a metal's p."}, "notes": ["Our DFT code projects the states on free atoms' orbitals, made orthogonal by Löwdin's method, and our own script averages over energy, so counts and shares are approximate.", "A shell's centre is the mean energy of the middle 80% of its filled states, over all its element's atoms, and its marks are the means around their 10% and 90% points. Its count includes its share of the bonds, so a formally empty shell has one too.", "Energies are from the Fermi level, and states are counted down to −12 eV, or −17 for Hf 5d. A shell may have gaps between its marks, so its centre is a mean and needn't be a level. Weight in a distant band can pull a mark far out, and the centre too.", "Densities of states are of both spins, and are converged to about 5%, except beside narrow peaks and in dips. Those at the Fermi level are averaged over about 0.1 eV, so beside a steep edge they take in its tail.", "The rest of the states lies in shells that aren't named, such as most elements' outer s, or in no orbital, as between the atoms. Most metals' empty p shells aren't projected on, so their neighbours' counts and shares take in part of that weight.", "These states are calculated without spin–orbit coupling, which would split Hf 5d.", "The remaining notes are on the crystal's structure and ground state.", "r²SCAN puts the magnetic metals Cr, Fe and Co too low in energy beside many of their compounds, so one that has been made can seem unstable, most of all where that element is among its competing phases.", "r²SCAN can give a metal moments that are too large, or that the real one lacks, and can choose the wrong order."], "caution": "The crystal's structure or ground state is in some doubt; see the notes after the results.", "values": {"filled_shells": {"Hf 5d": {"electrons_per_atom": 3.2, "centre_eV": -2.25, "lower_mark_eV": -4.0, "upper_mark_eV": -0.7}, "Mn 3d": {"electrons_per_atom": 5.7, "centre_eV": -2.29, "lower_mark_eV": -3.6, "upper_mark_eV": -0.6}, "Fe 3d": {"electrons_per_atom": 6.9, "centre_eV": -1.6, "lower_mark_eV": -3.1, "upper_mark_eV": -0.6}}, "states_at_the_fermi_level_per_eV_per_atom": 0.67, "mean_states_per_eV_per_atom_in_ranges_from_the_fermi_level": {"−1.5 to 0 eV": 1.41, "−0.3 to 0 eV": 0.67, "0 to 0.3 eV": 0.55, "0 to 1.5 eV": 0.78}, "shares_at_the_fermi_level_percent": {"Hf 5d": 43, "Mn 3d": 25, "Fe 3d": 18, "the rest": 14}, "states_at_the_fermi_level_per_eV_per_atom_of_its_element": {"Hf 5d": 0.57, "Mn 3d": 1.01, "Fe 3d": 0.36}}, "structure": {"cell": {"a": 3.171, "c": 9.566}, "sites": [["Hf", "1a", 0, 0, 0], ["Hf", "2g", 0, 0, 0.3225], ["Mn", "1d", 0.5, 0.5, 0.5], ["Fe", "2h", 0.5, 0.5, 0.1631]], "relaxed_in": "r²SCAN", "starting_structure": "a calculated one from the Alexandria database"}, "ground_state": {"method": "r²SCAN", "program": "our DFT code", "energy_above_hull_meV_per_atom": 86, "magnetic_order": "antiferromagnetic"}, "notes_on_the_results": {"notes": ["Within 1.5 eV of the Fermi level the density of states, per eV and atom and averaged over about 0.1 eV, is highest (2.55) at −1.30 eV. It stays above half of that from −2.03 to −0.68 eV, which reaches beyond those 1.5 eV. Within 1.5 eV of the Fermi level it is lowest (0.54) at +0.15 eV.", "The remaining notes are on the crystal's structure and ground state.", "Against the structure on which the magnetic orders were first compared, the lowest one's relaxation strains the crystal by up to 2.0% and shifts atoms by up to 0.04 Å."]}, "run_times": {"this_property": ["Our DFT code, r²SCAN single point with density of states (12 atoms, 363 k-points, 1,764-point k-mesh for the density of states, spin-polarised): 54 s on 16 vCPUs (AMD EPYC)."]}}